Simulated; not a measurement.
{"formula": "Sc4ZrP5", "space_group": "Immm", "property": "optical response and colour of a metal", "method": {"name": "r²SCAN", "program": "dft", "known_error": "In our tests on 21 metals, its reflectance near 633 nm missed the measured one by 4 percentage points in the median, but by 19 to 28 in copper, TiN and AuAl₂, and in an earlier test by 38 in VN."}, "notes": ["The spectrum is that of independent particles, without local fields or spin–orbit coupling. The free electrons' damping isn't calculated, but taken as 0.1 eV. The transitions between bands are smeared by 0.1 eV, and their lifetimes, which would smooth peaks and dips, are left out.", "A reflectance is a flat surface's at normal incidence, and the colour is that of its mirror reflection in daylight. They and ε are means over polarisations. The film is free-standing and has that mean ε, and the sunlight is AM1.5G. The sphere is far smaller than the wavelength, and a value for a range is a mean over photon energy.", "The lowest plasmon is taken as the first energy at which ε₁ rises through zero with an ε₂ under 2, or under 5 if that zero is sharp. The strongest peak of energy loss can lie far higher. Over 8 eV ε₁ often grazes zero, so the plasmon can be many eV wide, and another zero could have counted. Its energy hasn't been tested against measurement."], "structure": {"cell": {"a": 3.751, "b": 5.304, "c": 18.772}, "sites": [["Sc", "4i", 0, 0, 0.2004], ["Sc", "4i", 0, 0, 0.3991], ["Zr", "2a", 0, 0, 0], ["P", "2d", 0.5, 0, 0.5], ["P", "4j", 0.5, 0, 0.1], ["P", "4j", 0.5, 0, 0.3001]], "relaxed_in": "r²SCAN", "starting_structure": "a calculated one from the Alexandria database"}, "values": {"unscreened_plasma_energy_of_free_electrons_eV": 3.51, "least_unscreened_plasma_energy_over_polarisations_eV": 2.81, "polarisation_of_plasmon_and_onset": "along b", "lowest_plasmon_eV": 18.01, "interband_onset_eV": null, "reflectance_percent": {"450 nm": 40, "550 nm": 41, "633 nm": 39, "650 nm": 39}, "permittivity_at_633_nm": {"ε1": 9.5, "ε2": 12}, "interband_ε2": {"0.5 eV": 23, "0.75 eV": 9.3, "1 eV": 8.5, "1.25 eV": 9.3, "1.5 eV": 9.7, "2 eV": 12, "3 eV": 12, "5 eV": 9.8}, "colour_CIELAB": {"L*": 70, "a*": -2, "b*": 0, "C*": 2}, "sunlight_absorbed_by_an_opaque_piece_percent": 58, "daylight_through_a_10_nm_film_percent": 33, "width_of_hyperbolic_range_eV": 0.0, "absorption_of_a_small_sphere_in_water_um2_per_um3": {"400 to 700 nm": 12, "700 to 1350 nm": 7.5}, "mean_interband_ε2_from_800_to_2500_nm": 11}, "ground_state": {"method": "r²SCAN", "program": "dft", "energy_above_hull_meV_per_atom": 2, "magnetic_order": "none"}, "notes_on_the_results": {"notes": ["The free electrons' plasma energy is 3.51 eV (3.7 along a, 3.9 along b and 2.8 along c). The plasmon is given for light polarised along b, where the crystal conducts best. That polarisation's ε₁ first rises through zero at 0.88 eV, but with an ε₂ of 8.9 that is too damped to count as a plasmon. The lowest zero that is sharp, or has little loss, is the plasmon at 18.01 eV.", "Up to 8 eV, the mean ε₂ of the transitions between bands has a local peak of 13 at 2.4 eV. For light polarised along b, the ε₂ of the transitions between bands is already over 1 at 0.3 eV, the lowest energy that is looked at, so no onset is given. A clear window, in which it stays under 1 just above the plasmon, is looked for only where the plasmon lies under 5 eV.", "Between 0.5 and 5 eV, a small sphere of it in water absorbs with its most prominent peak at 0.93 eV, where its cross-section for each volume is 9.2 μm² per μm³ and ε is −2.5 + 8.9i for the polarisation that absorbs most. By 5 eV that cross-section has risen further, to 46. The sphere's plasmon needs ε₁ near −3.5 and a small ε₂.", "From 0.88 eV to 1.00 eV, ε₁ is negative for one polarisation and positive for another, and that is the widest of several such stretches. But to count as hyperbolic it has to be larger in size than ε₂ in both, and no such range is 0.05 eV wide. Within that stretch it comes nearest at 0.94 eV, where ε is −2.1 + 8.9i along a, 2.3 + 9.4i along b and −2.0 + 11i along c."]}, "run_times": {"this_property": ["r²SCAN single point with independent-particle optics (10 atoms, 336 k-points, 80 empty bands, k·p interpolation between the k-points): 33 min on 4 vCPUs (AMD EPYC)."]}}